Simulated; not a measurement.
{"formula": "BaCa2MgPt", "space_group": "P4/mmm", "property": "magnetic ground state among collinear orders", "method": {"name": "r²SCAN", "program": "dft", "known_error": "On metals with no moment on V to Ni or in an f shell in our tests, it told rightly whether a magnet has a net moment or is an antiferromagnet in 4 of 7, gave moments to 7 of 18 that have no magnetic order, and made weak magnets' moments several times too large. Its competing phases and elements may have used any of our builds. Put on one zero, their energies agreed within 0.13 meV per atom in nine of ten, but about one magnetic run in fifty ended in another state."}, "notes": ["The moments are spins alone, and a site's is that within a sphere whose radius is about 0.4 of its atom's shortest bond.", "The values with spin–orbit coupling rest on a further run, with no atom moved and the spins started along c. All the others leave it out.", "The polarisation is averaged over about 0.1 eV.", "r²SCAN can give a metal moments that are too large, or that the real one lacks, and can choose the wrong order."], "caution": "Some of these results are doubtful; see the notes after them.", "structure": {"cell": {"a": 5.628, "c": 5.373}, "sites": [["Ba", "1a", 0, 0, 0], ["Ca", "2e", 0, 0.5, 0.5], ["Mg", "1c", 0.5, 0.5, 0], ["Pt", "1d", 0.5, 0.5, 0.5]], "relaxed_in": "r²SCAN", "starting_structure": "a calculated one from the Alexandria database"}, "values": {"magnetic_order": "ferromagnetic", "kind_of_order_is_decided_in_this_method": true, "net_moment_μB_per_formula_unit": 0.75, "magnetisation_T": 0.051, "site_moments_μB": {"Ba": 0.2, "Pt": 0.1}, "spin_polarisation_at_fermi_level_percent": 19, "with_spin_orbit": {"sizes_of_spin_moments_μB": {"Ba": 0.21}, "net_spin_moment_μB_per_formula_unit": 0.81}, "without_it_on_the_same_k_points": {"sizes_of_spin_moments_μB": {"Ba": 0.21}, "net_spin_moment_μB_per_formula_unit": 0.81}, "list_of_orders": [{"order": "parallel spins", "energy_meV_per_magnetic_atom": 0}, {"order": "spins opposed in all of the Ba–Ba pairs at 5.37 Å", "energy_meV_per_magnetic_atom": 45}, {"order": "no moments", "energy_meV_per_magnetic_atom": 65}]}, "ground_state": {"method": "r²SCAN", "program": "dft", "energy_above_hull_meV_per_atom": 81}, "notes_on_the_results": {"notes": ["By their coarse meshes of k-points, the list's energies can be several meV off.", "This is the lowest state found from eight collinear starts. The list's distances and energies, per Ba, are from rougher runs with fewer k-points, on the structure relaxed from parallel spins. With the full k-points, and relaxed only where that promised a gain, the best other state lies 43 meV per Ba higher. Most of the moment lies outside the spheres of the atoms that count as magnetic, so these energies aren't couplings between those atoms' spins."]}}